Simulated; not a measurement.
{"formula": "MnSb2F8", "space_group": "C2/m", "property": "altermagnetism and spin splitting", "method": {"name": "r²SCAN+U+rVV10 (U = 1.7 eV on Mn)", "program": "dft", "known_error": "Its classing of a given order agreed with a second analysis for all 137 antiferromagnets in our tests, so it is as sure as the calculated order and structure."}, "notes": ["These values belong to the calculated collinear order, which may well not be the real one, and another order would have others.", "The values leave out spin–orbit coupling.", "The remaining notes are on the crystal's structure and ground state.", "In our tests on five chlorides and bromides, the gap in r²SCAN with a U was up to 1.5 eV too narrow. We have tested no fluoride, whose gap may be several eV too narrow.", "r²SCAN+U+rVV10 can choose the wrong magnetic order, or give one to a crystal that really has none."], "values": {"is_altermagnet": false, "largest_spin_moment_within_a_sphere_μB": 4.26}, "structure": {"cell": {"a": 9.373, "b": 7.026, "c": 5.111, "beta": 107.07}, "sites": [["Mn", "2a", 0, 0, 0], ["Sb", "4i", 0.3379, 0, 0.6839], ["F", "4i", 0.133, 0, 0.7199], ["F", "4i", 0.3907, 0, 0.0896], ["F", "8j", 0.1479, 0.2032, 0.2343]], "relaxed_in": "r²SCAN+U+rVV10 (U = 1.7 eV on Mn)", "starting_structure": "a calculated one from the Alexandria database"}, "ground_state": {"method": "r²SCAN+U+rVV10", "program": "dft", "energy_above_hull_meV_per_atom": 12, "magnetic_order": "antiferromagnetic"}, "notes_on_the_results": {"notes": ["In the calculated order, spins are parallel out to 5.11 Å, and opposed in half of the Mn–Mn pairs at 5.86 Å and in half at 6.81 Å. The real crystal's pattern can be another.", "It isn't an altermagnet, since a translation takes one spin's atoms to the other's, which makes the two spins' bands the same at every k-point. None of the orders that were searched is one."]}}